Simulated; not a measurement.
{"formula": "AlN", "crystal": "AlN", "space_group": "P6_3mc", "property": "how much a point defect lowers the lattice thermal conductivity", "of": {"defect": "O between the atoms", "charge": 1, "unpaired_electrons": 1, "masses_amu": {"O": 16.0}, "1e20_per_cm3_as_percent_of_the_atoms": 0.1}, "series": ["Defects between the atoms in AlN, at a charge of +1, as scatterers of heat", "O between the atoms in AlN, at each charge, as a scatterer of heat", "O between the atoms in different crystals, at a charge of +1, as a scatterer of heat"], "method": {"programs": "VASP 6.6.1 for the forces, phono3py 4.13 for three-phonon scattering and the Boltzmann equation, FourPhonon 1.3 for four-phonon scattering, and our own scripts for the sum over the three lowest branches, isotope scattering (by Tamura's formula), relaxations, force constants and T-matrix", "steps": ["The defect's spin and starting structure were taken from a separate search of ours in VASP, among several structures. ", "It was relaxed in r²SCAN in supercells of 72 and 192 sites, and from r²SCAN's structure in HSE06 and in PBEsol in 72, each at that method's own lattice constants, in a uniform background charge, with its spin held. Since one k-point can distort a defect in the small supercell, r²SCAN relaxed it there with 3 symmetric ones, and the force that one alone then leaves was taken out of the other two methods' relaxations. Its distances and stretching constants are given for the large supercell in r²SCAN, and for the small one in the other two. ", "In each of those, force constants were calculated for the guest and its first neighbours, and for any far-moved or spin-bearing atoms and their neighbours, by moves of ±0.02 Å, with symmetry used for equivalent atoms. In r²SCAN's small supercell that was done for the nearest 16 atoms, out to about the second neighbours, and every method takes the outer ones' part from there. HSE06 and PBEsol take the change from the small supercell to the large one from r²SCAN. Further out, to about 9 Å, the change in the force constants comes from the defect's strain and the pure crystal's third-order constants.", "Each phonon's rate of scattering is the T-matrix's, which holds to all orders for one defect in an endless crystal (after Mingo and others, 2010). It's averaged over the defect's orientations, multiplied by the concentration, and added to the phonon's other rates. A rate that is given for a frequency is a weighted mean over the phonons within about 12% of it, each scaled to it as the fourth power (or within about 20% and as the square, for the pure crystal's). So near a sharp resonance it can be far from the rate at that very frequency. Mass and bonds interfere, so their separate parts don't add up to the whole. A resonance here is a frequency at which one scattering channel's phase shift rises through an odd multiple of π/2, where that channel scatters as strongly as it can. It may be sharp or very broad, and is counted only if the shift goes on by at least 0.1π before it falls back. The shifts are found with the crystal's spectrum smoothed over about 0.2% of its highest frequency, so a resonance that needs a sharper feature of that spectrum, such as a flat band's edge, isn't counted. In 200 tests on coarser grids of frequencies and wavevectors, 96% gave the same result within 3%. In the others the lowest resonance moved by up to 60%, or was found on only one grid.", "The pure crystal was relaxed in each method, at 0 K and with no thermal expansion. HSE06's was relaxed in r²SCAN with the hybrid's change in the forces and stress added, as found in a supercell of 72 atoms.", "Its harmonic force constants come from moving each atom by ±0.02 Å, in r²SCAN in a supercell of 192 atoms. HSE06's and PBEsol's are those, plus the method's own difference from r²SCAN in 72 atoms. Each supercell has one k-point, away from Γ, and a cutoff of 420 eV. The dipoles' long-range part has VASP's Born charges in PBEsol, and the electronic permittivity in r²SCAN from our DFT code. It's multiplied by 1.01 in HSE06 and 0.92 in PBEsol, as fitted to their distant force constants.", "Its third- and fourth-order constants were fitted to the forces in small, randomly shaken supercells, in r²SCAN and in PBEsol. HSE06 has no fit of its own. It takes r²SCAN's, with the third order multiplied by 0.99, the ratio of the two methods' cubic forces in one shaken supercell.", "The conductivity is the lattice's alone, with three-phonon, four-phonon and natural isotope scattering, and is a mean over directions unless one is named. Relaxation times were summed over a mesh of 10,625 wavevectors, except in the three lowest branches, which our own script summed over 6,000 distinct ones that crowd towards Γ. There the three- and four-phonon rates are interpolated, with the three-phonon ones near Γ calculated on meshes two and four times as fine. For longer waves than were calculated, both are taken to fall as the square of the frequency. What the full solution of the Boltzmann equation adds to the relaxation times' result was taken from a mesh of 2,025 wavevectors, and the tunnelling between branches was added."], "known_error": "This method missed our pass mark against measurements at 300 K. For 11 impurities that give few free carriers, r²SCAN's added thermal resistivity is typically off by a factor of 1.6, either way, where the mark was 1.5. The worst three are off by 2.5 to 3, and the conductivity itself typically by 22%. Of 21 pairs of their samples that differ clearly, 15 are in the right order. A twelfth impurity gave no result. No interstitial is in that check. It's much worse for dopants that give free carriers. For five in Si, 3C-SiC and GaN, the measured added resistivity is typically four times r²SCAN's, and can be far more, probably because the carriers' own scattering is left out. So these values aren't those of a crystal with that many free carriers. The change in the force constants is cut off beyond the nearest atoms, in every method alike. Against r²SCAN's own forces for a frozen sound wave, on ten dopants, that put the bonds' part of the scattering off by about 10% in the middle of the acoustic band, and by a typical factor of 1.5 (2.7 at worst) at the lowest frequencies tested, either way. Against published calculations of 12 defects, r²SCAN's added resistivity is within 40% for nine. For three shallow dopants it's about two to four times smaller than theirs, which we haven't explained."}, "structure": {"host": {"sites_in_r²SCAN": [["Al", "2b", 0.3333, 0.6667, 0.0017], ["N", "2b", 0.3333, 0.6667, 0.3833]], "starting_structure": "a measured one from the Crystallography Open Database"}, "the_guest's_place_in_r²SCAN_as_fractions_of_the_cell": [0.437, 0.56, 0.285], "nearby_atoms_in_r²SCAN_in_Å_from_the_guest_with_x_along_a_and_y_in_the_plane_of_a_and_b": [["O", 0.0, 0.0, 0.0], ["N", -0.94, 0.55, 0.85], ["Al", -0.41, 0.24, -1.77], ["Al", 1.29, -0.74, 1.07], ["N", 1.16, -0.67, -2.11], ["Al", -2.28, -0.69, 1.2], ["Al", -0.54, 2.33, 1.2], ["N", 1.1, -2.46, 0.47], ["N", 2.69, 0.28, 0.46], ["N", -2.04, -0.61, -2.02], ["N", -0.48, 2.08, -2.02], ["Al", 1.09, -2.43, -1.45], ["Al", 2.66, 0.27, -1.45], ["N", 1.04, -0.6, 2.92], ["N", -2.04, -2.39, 0.5], ["N", 1.05, 2.97, 0.5]]}, "notes": {"on all the methods": ["These values are for this defect alone, spread at random, with no clusters or precipitates. The higher concentrations may be far more than the crystal can dissolve.", "A charged defect comes with free carriers or with other defects that balance its charge, and their own scattering is left out, as is any heat that carriers conduct. For a shallow dopant, the free carriers can scatter more than the dopant does.", "The charge's pull on the ions is included only within the supercell. In 16 tests in r²SCAN, carrying it on to 11 Å by Coulomb's law typically raised the added resistivity by about 10% (from −4 to +21%), so it's probably a little low here, unless other charges screen that pull. The rates at the lowest frequencies typically rose by half, and at most nearly threefold, while some others fell. In 56 more tests it moved the lowest resonance by over 10% in about a tenth, and at most by a factor of two.", "Scattering by the defect's spin, or by its hopping between equivalent distortions, is left out.", "Spin–orbit coupling is left out.", "In r²SCAN, the added resistivity at 1e20 per cm³ changes by 1.8% without the finest mesh of wavevectors, by relaxation times, and by 1.3% if the second neighbours' own force constants come from the strain alone.", "The pure crystal's own force constants and scattering rates were calculated once beforehand, in 203 core-hours, which the runs below leave out.", "VASP prints its BRMIX warning once in a charged cell's first, rough run, since that starts from neutral atoms' density. That one is harmless."], "on PBEsol": ["Left free, it lost some of the symmetry of r²SCAN's structure in the small supercell, but gained under 1 meV by that. The single k-point lacks that symmetry too and is the likely cause, so it was relaxed again with the symmetry held, and that is the structure used."]}, "run_times": ["r²SCAN relaxation in VASP, 2 runs (73 to 193 atoms): 869 to 1,827 s each on 32 vCPUs (AMD EPYC, Intel Xeon).", "r²SCAN relaxation in VASP (73 atoms): 202 s on 16 vCPUs (AMD EPYC).", "r²SCAN force constants in VASP, 3 runs (73 atoms): 449 to 2,263 s each on 16 vCPUs (AMD EPYC).", "the change in the force constants, and the supercell's stability, 4 runs: 1 to 2 s each on 4 vCPUs (AMD EPYC, Intel Xeon).", "r²SCAN force constants in VASP, 7 runs (193 atoms): 1,478 to 3,466 s each on 32 vCPUs (AMD EPYC, Intel Xeon).", "the T-matrix, and the Boltzmann equation in phono3py, 3 runs: 187 to 287 s each on 16 vCPUs (AMD EPYC, Intel Xeon).", "the scattering's phase shifts, for any resonances, 3 runs: 65 to 75 s each on 16 vCPUs (AMD EPYC, Intel Xeon).", "HSE06 relaxation in VASP (73 atoms): 912 s on 16 vCPUs (AMD EPYC).", "HSE06 single point, with the orbitals' phases, in VASP (73 atoms): 424 s on 16 vCPUs (Intel Xeon).", "HSE06 force constants in VASP, 4 runs (73 atoms): 1,412 to 2,427 s each on 16 vCPUs (AMD EPYC, Intel Xeon).", "PBEsol relaxation in VASP, 2 runs (73 atoms): 202 to 240 s each on 16 vCPUs (Intel Xeon).", "PBEsol force constants in VASP (73 atoms): 1,431 s on 16 vCPUs (Intel Xeon)."]}